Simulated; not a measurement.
{"formula": "SnGeO4", "space_group": "I4_1md", "property": "vacancy", "of": {"defect": "O vacancy", "site": ["O", "8b", 0, 0.1902, 0.2671], "charge": 0}, "method": {"name": "r²SCAN supercell, relaxed in a fixed cell", "program": "dft", "known_error": "In 25 pure metals the vacancy's energy was 0.3 eV from the measured one on average and up to 1.1 eV off, and O's in twelve oxides 0.8 eV and up to 1.9; no alloy or metallic compound was checked, and of magnetic compounds only two oxides, whose O vacancies were 0.3 and 0.9 eV too high."}, "notes": ["It is in a supercell of 96 atoms that repeats every 11.0 Å.", "In the compound the chemical potential of O is at most its element's, and wherever it is lower, the vacancy costs less by as much.", "Only the neutral defect was calculated, though in a crystal with a gap a charged one may cost less.", "An element's sites are numbered in the order in which the structure lists them.", "The values leave out spin–orbit coupling.", "The remaining notes are on the crystal's structure and ground state.", "The gap of an oxide of Zn, Cd, In or tetravalent Sn in r²SCAN is often half the real one."], "structure": {"cell": {"a": 6.506, "c": 6.074}, "sites": [["Sn", "4a", 0, 0, 0], ["Ge", "4a", 0, 0, 0.497], ["O", "8b", 0, 0.1902, 0.2671], ["O", "8b", 0, 0.1944, 0.7327]], "relaxed_in": "r²SCAN", "starting_structure": "a calculated one from the Alexandria database"}, "values": {"formation_energy_with_its_atom_put_in_its_element_eV": 4.32, "the_same_with_no_atom_moved_eV": 4.72, "element_as": "O₂ molecules", "change_of_net_moment_muB": 0.0}, "ground_state": {"method": "r²SCAN", "program": "dft", "energy_above_hull_meV_per_atom": 50, "magnetic_order": "none"}, "notes_on_the_results": {"notes": ["Of the sites that DFT relaxed, the cheapest is O1.", "Relaxing moves the nearest atoms: 1 Ge by 0.21 Å outwards; 2 Sn by 0.25 Å inwards on average. The only distance that shortens by 0.4 Å or more, to under 3.6 Å, is Sn–Sn, from 3.59 to 3.04 Å.", "The crystal's gap in r²SCAN is 1.92 eV, and the vacancy leaves 2.0 electrons in it, about 0.8 eV above the valence band.", "One O lies 7.1 Å away, about as far as the supercell reaches, yet its bond to one Ge, which is 5.5 Å from the defect, goes from 1.99 to 2.11 Å. So the distortion may be that of the defect and its copies together, and a lone one's may differ. A learned potential (PET-OMat) gave DFT its first guesses. It also pushed the atoms around this vacancy to look for other minima, and the lowest that it reached in that way led DFT to the same energy as another starting structure. From the undistorted crystal, DFT reached the same energy. Also relaxed: O2, 0.01 eV higher (its largest move is Ge's 0.29 Å and its highest filled level lies about 0.9 eV above the valence band)."]}, "run_times": {"this_property": ["The learned potential PET-OMat, relaxations of a supercell with a vacancy (95 atoms, 2 defect positions): 51 s on 16 vCPUs (Intel Xeon).", "r²SCAN relaxation in a fixed cell, 5 runs (2×2×2 k-mesh): from 29 s (96 atoms, 6 steps) to 73 s (95 atoms, 11 steps) on 16 vCPUs, summing to 4.3 min.", "r²SCAN single point, 12 runs (95 atoms): from 15 s (2×2×2 k-mesh) to 95 s (3×3×3 k-mesh) on 16 vCPUs, summing to 11 min.", "r²SCAN single point, 2 runs (12 atoms): 8 s (4×4×4 k-mesh) and 13 s (6×6×6 k-mesh) on 4 vCPUs.", "Together these used 4.3 vCPU-hours.", "Its runs, timed or not, include those on the perfect crystal, but not any shared ones behind its element's energy."]}}